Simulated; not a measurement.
{"series": "Responses to fields and strains: AlN with 3 X on cation sites and 1 anion vacancy, in a cell of 48 formula units, stress-free", "what_changes": "the element X", "about": "These values are gathered from the members' own records, and the series may have further members that aren't given here. A pair of members is compared in the methods that have both. The methods disagree on it if two put it in opposite orders, each by more than any stated margin, and it's otherwise too close to tell if one is within that margin. Signs are counted likewise. A percentage is null where the mean size is within the margin. Agreement between methods doesn't show that they're right.", "quantities": [{"quantity": "the wurtzite phase's static permittivity along c", "methods_and_checks": ["DFT, for one domain at 0 K, from structures that the learned potential PET-MAD proposed. Each functional has its own relaxations. Against measurements, the static permittivity of stress-free cells in r²SCAN+rVV10 had errors of −35 to +15% (9 values) in AlN and its alloys."], "members": [{"member": "Mg", "r²SCAN+rVV10": 9.35, "r²SCAN": 9.35, "PBEsol": 10.08, "LDA": 9.8, "HSE06": 9.24}, {"member": "Ca", "r²SCAN+rVV10": 11.14, "r²SCAN": 10.84, "PBEsol": 11.95, "LDA": 11.44, "HSE06": 10.73}, {"member": "Zn", "r²SCAN+rVV10": 9.55, "r²SCAN": 9.54, "PBEsol": 10.29, "LDA": 10.0, "HSE06": 9.41}, {"member": "Be", "r²SCAN+rVV10": 9.36, "r²SCAN": 9.36, "PBEsol": 10.02, "LDA": 9.76, "HSE06": 9.27}], "agreement": {"margin": 0.05, "all methods": {"on_each_member's_sign": {"agree": 4, "disagree": 0}, "on_each_pair's_order": {"agree": 5, "disagree": 0, "too_close_to_tell": 1}}, "r²SCAN against r²SCAN+rVV10": {"on_each_member's_sign": {"agree": 4, "disagree": 0}, "on_each_pair's_order": {"agree": 5, "disagree": 0, "too_close_to_tell": 1}, "mean_difference": -0.0775, "mean_absolute_difference_as_percent_of_the_mean_size": 0.8, "mean_absolute_difference_in_changes_between_members_as_percent_of_their_mean_size": 16.4}, "PBEsol against r²SCAN+rVV10": {"on_each_member's_sign": {"agree": 4, "disagree": 0}, "on_each_pair's_order": {"agree": 5, "disagree": 0, "too_close_to_tell": 1}, "mean_difference": 0.735, "mean_absolute_difference_as_percent_of_the_mean_size": 7.5, "mean_absolute_difference_in_changes_between_members_as_percent_of_their_mean_size": 8.3}, "LDA against r²SCAN+rVV10": {"on_each_member's_sign": {"agree": 4, "disagree": 0}, "on_each_pair's_order": {"agree": 5, "disagree": 0, "too_close_to_tell": 1}, "mean_difference": 0.4, "mean_absolute_difference_as_percent_of_the_mean_size": 4.1, "mean_absolute_difference_in_changes_between_members_as_percent_of_their_mean_size": 9.0}, "HSE06 against r²SCAN+rVV10": {"on_each_member's_sign": {"agree": 4, "disagree": 0}, "on_each_pair's_order": {"agree": 5, "disagree": 0, "too_close_to_tell": 1}, "mean_difference": -0.188, "mean_absolute_difference_as_percent_of_the_mean_size": 1.9, "mean_absolute_difference_in_changes_between_members_as_percent_of_their_mean_size": 17.8}}}, {"quantity": "the wurtzite phase's e33, in C/m²", "methods_and_checks": ["DFT, for one domain at 0 K, from structures that the learned potential PET-MAD proposed. Each functional has its own relaxations. Against measurements, the constants e of stress-free cells in r²SCAN+rVV10 had errors of −13 to +24% (14 values) in AlN and its alloys."], "members": [{"member": "Mg", "r²SCAN+rVV10": 1.63, "r²SCAN": 1.57, "PBEsol": 1.7, "LDA": 1.76, "HSE06": 1.62}, {"member": "Ca", "r²SCAN+rVV10": 2.35, "r²SCAN": 2.18, "PBEsol": 2.4, "LDA": 2.31, "HSE06": 2.25}, {"member": "Zn", "r²SCAN+rVV10": 1.56, "r²SCAN": 1.51, "PBEsol": 1.64, "LDA": 1.7, "HSE06": 1.56}, {"member": "Be", "r²SCAN+rVV10": 1.53, "r²SCAN": 1.48, "PBEsol": 1.61, "LDA": 1.67, "HSE06": 1.54}], "agreement": {"margin": 0.015, "all methods": {"on_each_member's_sign": {"agree": 4, "disagree": 0}, "on_each_pair's_order": {"agree": 6, "disagree": 0}}, "r²SCAN against r²SCAN+rVV10": {"on_each_member's_sign": {"agree": 4, "disagree": 0}, "on_each_pair's_order": {"agree": 6, "disagree": 0}, "mean_difference": -0.0825, "mean_absolute_difference_as_percent_of_the_mean_size": 4.7, "mean_absolute_difference_in_changes_between_members_as_percent_of_their_mean_size": 14.6}, "PBEsol against r²SCAN+rVV10": {"on_each_member's_sign": {"agree": 4, "disagree": 0}, "on_each_pair's_order": {"agree": 6, "disagree": 0}, "mean_difference": 0.07, "mean_absolute_difference_as_percent_of_the_mean_size": 4.0, "mean_absolute_difference_in_changes_between_members_as_percent_of_their_mean_size": 4.0}, "LDA against r²SCAN+rVV10": {"on_each_member's_sign": {"agree": 4, "disagree": 0}, "on_each_pair's_order": {"agree": 6, "disagree": 0}, "mean_difference": 0.0925, "mean_absolute_difference_as_percent_of_the_mean_size": 6.4, "mean_absolute_difference_in_changes_between_members_as_percent_of_their_mean_size": 21.7}, "HSE06 against r²SCAN+rVV10": {"on_each_member's_sign": {"agree": 4, "disagree": 0}, "on_each_pair's_order": {"agree": 6, "disagree": 0}, "mean_difference": -0.025, "mean_absolute_difference_as_percent_of_the_mean_size": 1.7, "mean_absolute_difference_in_changes_between_members_as_percent_of_their_mean_size": 13.4}}}, {"quantity": "the wurtzite phase's d33 with its plane clamped, in pm/V", "methods_and_checks": ["DFT, for one domain at 0 K, from structures that the learned potential PET-MAD proposed. Each functional has its own relaxations. Against measurements, the constants d of stress-free cells in r²SCAN+rVV10 had errors of −22 to +28% (9 values) in AlN and its alloys."], "members": [{"member": "Mg", "r²SCAN+rVV10": 4.82, "r²SCAN": 4.66, "PBEsol": 5.51, "LDA": 5.43, "HSE06": 4.82}, {"member": "Ca", "r²SCAN+rVV10": 8.33, "r²SCAN": 7.61, "PBEsol": 9.19, "LDA": 8.11, "HSE06": 8.0}, {"member": "Zn", "r²SCAN+rVV10": 4.45, "r²SCAN": 4.29, "PBEsol": 5.09, "LDA": 5.02, "HSE06": 4.47}, {"member": "Be", "r²SCAN+rVV10": 4.29, "r²SCAN": 4.14, "PBEsol": 4.92, "LDA": 4.89, "HSE06": 4.34}], "agreement": {"margin": 0.05, "all methods": {"on_each_member's_sign": {"agree": 4, "disagree": 0}, "on_each_pair's_order": {"agree": 6, "disagree": 0}}, "r²SCAN against r²SCAN+rVV10": {"on_each_member's_sign": {"agree": 4, "disagree": 0}, "on_each_pair's_order": {"agree": 6, "disagree": 0}, "mean_difference": -0.298, "mean_absolute_difference_as_percent_of_the_mean_size": 5.4, "mean_absolute_difference_in_changes_between_members_as_percent_of_their_mean_size": 13.7}, "PBEsol against r²SCAN+rVV10": {"on_each_member's_sign": {"agree": 4, "disagree": 0}, "on_each_pair's_order": {"agree": 6, "disagree": 0}, "mean_difference": 0.705, "mean_absolute_difference_as_percent_of_the_mean_size": 12.9, "mean_absolute_difference_in_changes_between_members_as_percent_of_their_mean_size": 5.9}, "LDA against r²SCAN+rVV10": {"on_each_member's_sign": {"agree": 4, "disagree": 0}, "on_each_pair's_order": {"agree": 6, "disagree": 0}, "mean_difference": 0.39, "mean_absolute_difference_as_percent_of_the_mean_size": 9.1, "mean_absolute_difference_in_changes_between_members_as_percent_of_their_mean_size": 20.2}, "HSE06 against r²SCAN+rVV10": {"on_each_member's_sign": {"agree": 4, "disagree": 0}, "on_each_pair's_order": {"agree": 6, "disagree": 0}, "mean_difference": -0.065, "mean_absolute_difference_as_percent_of_the_mean_size": 1.8, "mean_absolute_difference_in_changes_between_members_as_percent_of_their_mean_size": 9.3}}}, {"quantity": "the wurtzite phase's thickness coupling kt², in %", "methods_and_checks": ["DFT, for one domain at 0 K, from structures that the learned potential PET-MAD proposed. Each functional has its own relaxations. Against measurements, the coupling of stress-free cells in r²SCAN+rVV10 had errors of −4 to +94% (7 values) in AlN and its alloys."], "members": [{"member": "Mg", "r²SCAN+rVV10": 8.6, "r²SCAN": 8.1, "PBEsol": 9.5, "LDA": 9.9, "HSE06": 8.7}, {"member": "Ca", "r²SCAN+rVV10": 16.6, "r²SCAN": 14.7, "PBEsol": 17.2, "LDA": 15.6, "HSE06": 16.0}, {"member": "Zn", "r²SCAN+rVV10": 7.6, "r²SCAN": 7.1, "PBEsol": 8.4, "LDA": 8.8, "HSE06": 7.7}, {"member": "Be", "r²SCAN+rVV10": 7.3, "r²SCAN": 6.9, "PBEsol": 8.2, "LDA": 8.7, "HSE06": 7.5}], "agreement": {"margin": 0.15, "all methods": {"on_each_member's_sign": {"agree": 4, "disagree": 0}, "on_each_pair's_order": {"agree": 5, "disagree": 0, "too_close_to_tell": 1}}, "r²SCAN against r²SCAN+rVV10": {"on_each_member's_sign": {"agree": 4, "disagree": 0}, "on_each_pair's_order": {"agree": 6, "disagree": 0}, "mean_difference": -0.825, "mean_absolute_difference_as_percent_of_the_mean_size": 8.2, "mean_absolute_difference_in_changes_between_members_as_percent_of_their_mean_size": 15.6}, "PBEsol against r²SCAN+rVV10": {"on_each_member's_sign": {"agree": 4, "disagree": 0}, "on_each_pair's_order": {"agree": 6, "disagree": 0}, "mean_difference": 0.8, "mean_absolute_difference_as_percent_of_the_mean_size": 8.0, "mean_absolute_difference_in_changes_between_members_as_percent_of_their_mean_size": 3.5}, "LDA against r²SCAN+rVV10": {"on_each_member's_sign": {"agree": 4, "disagree": 0}, "on_each_pair's_order": {"agree": 5, "disagree": 0, "too_close_to_tell": 1}, "mean_difference": 0.725, "mean_absolute_difference_as_percent_of_the_mean_size": 12.2, "mean_absolute_difference_in_changes_between_members_as_percent_of_their_mean_size": 25.3}, "HSE06 against r²SCAN+rVV10": {"on_each_member's_sign": {"agree": 4, "disagree": 0}, "on_each_pair's_order": {"agree": 6, "disagree": 0}, "mean_difference": -0.05, "mean_absolute_difference_as_percent_of_the_mean_size": 2.5, "mean_absolute_difference_in_changes_between_members_as_percent_of_their_mean_size": 8.3}}}, {"quantity": "the wurtzite phase's C33, in GPa", "methods_and_checks": ["DFT, for one domain at 0 K, from structures that the learned potential PET-MAD proposed. Each functional has its own relaxations. Against measurements, the stiffness of stress-free cells in r²SCAN+rVV10 had errors of −16 to +14% (19 values) in AlN and its alloys."], "members": [{"member": "Mg", "r²SCAN+rVV10": 337.0, "r²SCAN": 338.0, "PBEsol": 309.0, "LDA": 324.0, "HSE06": 336.0}, {"member": "Ca", "r²SCAN+rVV10": 283.0, "r²SCAN": 287.0, "PBEsol": 261.0, "LDA": 285.0, "HSE06": 282.0}, {"member": "Zn", "r²SCAN+rVV10": 351.0, "r²SCAN": 351.0, "PBEsol": 323.0, "LDA": 338.0, "HSE06": 349.0}, {"member": "Be", "r²SCAN+rVV10": 356.0, "r²SCAN": 356.0, "PBEsol": 327.0, "LDA": 343.0, "HSE06": 354.0}], "agreement": {"margin": 1.5, "all methods": {"on_each_member's_sign": {"agree": 4, "disagree": 0}, "on_each_pair's_order": {"agree": 6, "disagree": 0}}, "r²SCAN against r²SCAN+rVV10": {"on_each_member's_sign": {"agree": 4, "disagree": 0}, "on_each_pair's_order": {"agree": 6, "disagree": 0}, "mean_difference": 1.25, "mean_absolute_difference_as_percent_of_the_mean_size": 0.4, "mean_absolute_difference_in_changes_between_members_as_percent_of_their_mean_size": 5.6}, "PBEsol against r²SCAN+rVV10": {"on_each_member's_sign": {"agree": 4, "disagree": 0}, "on_each_pair's_order": {"agree": 6, "disagree": 0}, "mean_difference": -26.8, "mean_absolute_difference_as_percent_of_the_mean_size": 8.1, "mean_absolute_difference_in_changes_between_members_as_percent_of_their_mean_size": 9.0}, "LDA against r²SCAN+rVV10": {"on_each_member's_sign": {"agree": 4, "disagree": 0}, "on_each_pair's_order": {"agree": 6, "disagree": 0}, "mean_difference": -9.25, "mean_absolute_difference_as_percent_of_the_mean_size": 3.1, "mean_absolute_difference_in_changes_between_members_as_percent_of_their_mean_size": 19.3}, "HSE06 against r²SCAN+rVV10": {"on_each_member's_sign": {"agree": 4, "disagree": 0}, "on_each_pair's_order": {"agree": 6, "disagree": 0}, "mean_difference": -1.5, "mean_absolute_difference_as_percent_of_the_mean_size": 0.5, "mean_absolute_difference_in_changes_between_members_as_percent_of_their_mean_size": 1.7}}}]}